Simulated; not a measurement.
{"formula": "ScMgRh2", "space_group": "P4/mmm", "property": "orbital make-up of the electronic states", "method": {"name": "r²SCAN, with Löwdin's projections of the states", "program": "our DFT code", "known_error": "In our tests on 61 crystals, our DFT code and VASP agreed within 0.05 eV on a centre and 1 point on a share nine times in ten, but another choice of orbitals often changes a share by 10 to 60% of itself, and typically moves a centre by 0.1 eV, or by 0.3 for an early metal's d and 0.7 for a metal's p."}, "notes": ["Our DFT code projects the states on free atoms' orbitals, made orthogonal by Löwdin's method, and our own script averages over energy, so counts and shares are approximate.", "A shell's centre is the mean energy of the middle 80% of its filled states, over all its element's atoms, and its marks are the means around their 10% and 90% points. Its count includes its share of the bonds, so a formally empty shell has one too.", "Energies are from the Fermi level, and states are counted down to −12 eV, or −17 for Sc 3d. A shell may have gaps between its marks, so its centre is a mean and needn't be a level. Weight in a distant band can pull a mark far out, and the centre too.", "Densities of states are of both spins, and are converged to about 5%, except beside narrow peaks and in dips. Those at the Fermi level are averaged over about 0.1 eV, so beside a steep edge they take in its tail.", "The rest of the states lies in shells that aren't named, such as most elements' outer s, or in no orbital, as between the atoms. Most metals' empty p shells aren't projected on, so their neighbours' counts and shares take in part of that weight.", "The d shell of Sc is wide enough to take in part of the neighbours' states, so its weight in the filled states and at the Fermi level can be too high."], "structure": {"cell": {"a": 3.163, "c": 6.239}, "sites": [["Sc", "1a", 0, 0, 0], ["Mg", "1b", 0, 0, 0.5], ["Rh", "2h", 0.5, 0.5, 0.2521]], "relaxed_in": "r²SCAN", "starting_structure": "a calculated one from the Open Quantum Materials Database"}, "values": {"filled_shells": {"Sc 3d": {"electrons_per_atom": 1.8, "centre_eV": -2.3, "lower_mark_eV": -3.7, "upper_mark_eV": -0.6}, "Rh 4d": {"electrons_per_atom": 8.6, "centre_eV": -2.19, "lower_mark_eV": -3.5, "upper_mark_eV": -1.0}}, "states_at_the_fermi_level_per_eV_per_atom": 0.36, "mean_states_per_eV_per_atom_in_ranges_from_the_fermi_level": {"−1.5 to 0 eV": 1.02, "−0.3 to 0 eV": 0.42, "0 to 0.3 eV": 0.3, "0 to 1.5 eV": 0.3}, "shares_at_the_fermi_level_percent": {"Rh 4d": 49, "Sc 3d": 17, "the rest": 34}, "states_at_the_fermi_level_per_eV_per_atom_of_its_element": {"Sc 3d": 0.25, "Rh 4d": 0.35}}, "ground_state": {"method": "r²SCAN", "program": "our DFT code", "energy_above_hull_meV_per_atom": 1, "magnetic_order": "none"}, "notes_on_the_results": {"notes": ["Within 1.5 eV of the Fermi level the density of states, per eV and atom and averaged over about 0.1 eV, is highest (2.03) at −1.35 eV. Within 1.5 eV of the Fermi level it is lowest (0.15) at +0.95 eV."]}, "run_times": {"this_property": ["Our DFT code, r²SCAN single point with density of states (4 atoms, 726 k-points, 4,851-point k-mesh for the density of states): 16 s on 4 vCPUs (AMD EPYC)."]}}